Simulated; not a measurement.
{"material": "amorphous Se", "nominal_atomic_percent": {"Se": 100.0}, "how_its_cells_were_made": "A learned potential (a NEP) cooled 6 melts of about 100 atoms (starting temperature 1200 K) at 0.7 K/ps, under 0.3 GPa, and another, PET-MAD, annealed them. VASP, in r²SCAN+rVV10 without spin, then relaxed each glass's atoms and volume at 0 K. The melts were cooled under a load, which was chosen to bring six trial glasses near their measured densities. So fast a quench leaves more disorder than a real glass has, and the composition may really crystallise or unmix.", "cell": "Number 5 of 6. One cell's values scatter about the glass's.", "atoms_in_the_cell": {"Se": 100}, "structure": {"method": "A learned potential's quench, last relaxed in r²SCAN+rVV10 by our DFT code.", "cubic_cell_side_angstrom": 14.586, "positions_angstrom": {"Se": [[2.98, 13.3, 4.31], [10.38, 6.22, 6.93], [6.29, 1.86, 7.98], [12.6, 11.44, 8.47], [2.98, 7.66, 3.97], [9.74, 9.54, 8.14], [8.77, 0.68, 11.12], [7.67, 5.04, 13.82], [7.27, 2.86, 14.02], [3.11, 11.47, 11.78], [10.32, 8.08, 3.29], [12.48, 13.33, 13.68], [9.38, 7.34, 8.81], [13.12, 11.91, 3.19], [2.51, 5.28, 1.99], [5.4, 11.23, 2.19], [0.47, 8.73, 10.39], [1.97, 0.02, 13.54], [13.62, 4.93, 1.87], [14.42, 13.68, 2.37], [9.47, 13.68, 9.53], [1.33, 12.4, 13.08], [8.27, 4.31, 10.25], [4.08, 11.6, 7.95], [11.53, 3.18, 3.61], [10.88, 1.96, 6.93], [8.1, 9.91, 6.45], [0.58, 13.68, 7.13], [5.83, 9.99, 4.18], [8.75, 4.96, 5.96], [3.89, 8.08, 14.31], [11.23, 11.48, 0.01], [4.43, 4.28, 4.98], [1.99, 12.73, 2.25], [5.1, 5.34, 6.9], [7.33, 9.19, 0.76], [5.59, 8.51, 9.02], [10.86, 0.97, 0.75], [8.1, 8.84, 11.85], [1.57, 1.64, 4.75], [11.96, 9.35, 12.18], [6.14, 13.23, 12.65], [5.31, 1.22, 3.16], [9.04, 8.33, 13.94], [1.78, 12.05, 5.91], [0.94, 3.89, 13.52], [2.74, 9.74, 0.96], [12.43, 4.85, 11.91], [14.09, 2.22, 8.56], [5.7, 7.55, 1.16], [4.55, 2.41, 12.04], [13.43, 7.56, 7.07], [9.94, 12.96, 5.25], [5.87, 5.87, 12.23], [4.51, 0.58, 7.11], [4.15, 4.57, 12.97], [12.63, 8.29, 3.48], [6.52, 4.35, 3.66], [12.96, 10.54, 1.26], [1.66, 1.84, 2.49], [2.85, 2.07, 10.47], [4.86, 11.29, 13.3], [7.45, 6.33, 4.41], [12.07, 2.56, 12.17], [13.45, 6.6, 4.92], [12.7, 2.1, 14.42], [12.22, 13.61, 11.41], [8.9, 10.99, 11.28], [10.07, 5.91, 2.25], [0.24, 4.92, 11.6], [13.41, 8.11, 13.61], [5.58, 10.73, 9.68], [9.66, 2.5, 9.84], [1.27, 3.56, 7.73], [12.95, 13.16, 6.75], [5.18, 3.76, 8.73], [0.89, 3.88, 5.47], [8.26, 12.35, 13.09], [3.51, 7.52, 9.62], [9.28, 5.54, 11.95], [3.7, 13.75, 8.82], [12.25, 3.58, 7.95], [13.82, 12.2, 10.25], [0.79, 9.06, 12.77], [8.01, 14.02, 5.99], [0.84, 5.88, 0.56], [1.02, 1.34, 11.86], [3.85, 2.76, 2.09], [7.69, 13.07, 8.14], [1.39, 8.67, 2.57], [11.69, 5.67, 0.63], [12.74, 8.22, 10.28], [3.8, 9.54, 5.2], [12.09, 1.38, 5.0], [9.78, 2.5, 2.19], [7.16, 12.87, 2.15], [9.32, 10.73, 4.64], [2.51, 7.22, 7.5], [0.8, 8.84, 7.16], [6.03, 0.05, 1.2]]}}, "density": {"method": "The volume that VASP's r²SCAN+rVV10 gave after the learned potential's quench.", "known_error": "It was about 4% under the measured density in 32 chalcogenide glasses and films.", "g_per_cm3": 4.23}, "thermal_conductivity": {"method": "Calculated by the harmonic theory of Allen and Feldman, in r²SCAN+rVV10 without spin, by our plane-wave PAW DFT code. That relaxed the cell's atoms again at its volume, to 0.003 eV/Å, and found its force constants by perturbation theory, at 300 eV and Γ. They were interpolated to 4×4×4 wavevectors, with the long-ranged forces of the Born charges. A mode's diffusivity sums its couplings to the others by the heat flux, and we gave that sum's delta function a Gaussian's standard deviation of 0.34 meV, which is four spacings of the lower half of the modes. The modes have Bose–Einstein statistics, and the structure is frozen at every temperature. Anharmonicity, the long free paths of sound waves, any electrons' heat and a film's interfaces are left out.", "known_error": "It usually reads low, and it failed its check on changes. For about 35 chalcogenide glasses and films at room temperature, it gave a median of about 0.75 of the measured value, and 0.6 to 1.15 for eight in ten. Most bulk selenides read about 0.7, as did Ge₂Sb₂Te₅, the best-measured film, while one laboratory's films and two Te-rich glasses mostly read high. It followed the changes among bulk Ge–Ga–Se glasses, but among like tellurides it did worse than assuming none. Other temperatures are unchecked, and many such glasses soften or crystallise below 600 K.", "cautions": ["Some of these results are doubtful; see the notes after them."], "at_300_k_w_per_m_k": 0.136, "along_x_y_and_z_at_300_k_w_per_m_k": [0.129, 0.141, 0.137], "by_temperature_w_per_m_k": {"100 K": 0.127, "150 K": 0.132, "200 K": 0.134, "250 K": 0.135, "300 K": 0.136, "400 K": 0.136, "500 K": 0.137, "600 K": 0.137}, "notes_on_the_results": {"cautions": ["In this cell, some interpolated modes away from Γ are imaginary, and are left out."]}}, "dielectric_response": {"method": "Perturbation theory in r²SCAN+rVV10 by our DFT code, on one shifted k-point, with the ions' part from the harmonic modes at Γ. One soft mode can dominate that part in a cell.", "known_error": "These weren't checked against measurements, and defect levels in a quenched cell's gap can inflate them. In 99 chalcogenide cells the electronic constant was a median 6% above that of a method in VASP, and the static one 9%.", "electronic_dielectric_constant": 7.54, "static_dielectric_constant": 9.93, "mean_born_charges_e": {"Se": 0.0}}, "run_times": ["r²SCAN+rVV10 relaxation, perturbation theory with a field and Allen–Feldman sums in our DFT code (100 atoms): 1,180 s on 16 vCPUs (AMD EPYC)."]}